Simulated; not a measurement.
{"formula": "BiSnMoO6", "space_group": "P4_2nm", "property": "Bader charges", "method": {"name": "r²SCAN+U (U = 2.7 eV on Mo), with Bader's analysis of the density", "program": "our DFT code", "known_error": "In our tests on over 100 crystals, our DFT code's and VASP's mean charges of an element differed by 0.01 e in the median, and by about 0.3 e at most, in perchlorates, where our DFT code's match a calculation with all the electrons."}, "notes": ["Sites are numbered by element in the order of the structure's list, and are given only where an element's atoms differ by 0.05 e or more.", "A Bader charge is not an oxidation state: in a salt it's usually smaller, and in an alloy it also counts how the atoms share the space.", "Our own script averages the atoms' charges, and gives any maximum of the density on a bond between two like atoms of a non-metal or metalloid to those atoms.", "The values leave out spin–orbit coupling.", "The remaining notes are on the crystal's structure and ground state.", "The gap in r²SCAN+U may be too narrow, but a U on Mo or W can also open a gap in a crystal that is really a metal.", "r²SCAN+U can choose the wrong magnetic order, or give one to a crystal that really has none.", "A U can give moments to a compound with one d electron that really has none, as it does the metal SrVO₃, and VO₂, whose ions really pair."], "structure": {"cell": {"a": 4.886, "c": 9.948}, "sites": [["Bi", "2a", 0, 0, 0], ["Sn", "2a", 0, 0, 0.3417], ["Mo", "2a", 0, 0, 0.671], ["O", "4c", 0.1737, 0.1737, 0.5136], ["O", "4c", 0.2048, 0.2048, 0.8279], ["O", "4c", 0.2288, 0.2288, 0.1981]], "relaxed_in": "r²SCAN+U (U = 2.7 eV on Mo)", "starting_structure": "a calculated one from the Alexandria database"}, "values": {"mean_charges_e": {"Bi": 2.05, "Sn": 2.58, "Mo": 2.65, "O": -1.21}, "charges_of_unlike_sites_e": {"O1": -1.23, "O2": -1.25, "O3": -1.16}, "mean_basin_volumes_Å3": {"Bi": 17.1, "Sn": 10.3, "Mo": 9.9, "O": 13.6}}, "ground_state": {"method": "r²SCAN+U", "program": "our DFT code", "energy_above_hull_meV_per_atom": 120, "magnetic_order": "ferromagnetic"}, "run_times": {"this_property": ["Our DFT code, r²SCAN+U single point with Bader charges (18 atoms, 200 k-points, spin-polarised): 23 s on 16 vCPUs (AMD EPYC)."]}}